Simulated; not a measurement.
{"formula": "Mg2C3", "space_group": "C2/m", "property": "point defect", "of": {"defect": "interstitial H"}, "method": {"name": "r²SCAN supercell at one k-point, searched from several starting structures in PBEsol, corrected for its size, and set against HSE06's band edges", "program": "VASP 6.6.1, with our DFT code for the band edges and the permittivity, and pydefect 0.10.1 for the correction", "known_error": "This sort of defect wasn't checked systematically, but donors' levels deeper than 0.1 eV were 0.4 eV from measured ones on average, and anion vacancies' 0.6 eV; formation energies were 0.5 eV off for Schottky and Frenkel pairs, nearly all in halides, and a like calculation of neutral oxygen vacancies was 0.8 eV off."}, "notes": ["Charges from +1 to −1 were calculated, in a supercell of 80 atoms whose images lie 9.6 Å apart. There, at one mean-value k-point, away from Γ, VASP relaxed 13 defect structures with PBEsol, and then, with r²SCAN, the best at each charge that the defect held. A relaxation stops, often at its first step in the second functional, once it is predicted to gain under 4 meV more in the first or 8 meV in the second, and that gain is counted. One that runs out of steps may have up to 50 meV left. The size correction (after Kumagai and Oba) uses a static permittivity of 13 to 20 by axis.", "H₂ is taken as no richer than at 1000 K and 1 bar, and all else is at 0 K.", "Only its likeliest places were calculated, so a lower one may have been missed. Only the nearest neighbours are listed, so longer bonds may be left out.", "The remaining notes are on the crystal's structure and ground state.", "The gap in r²SCAN is typically 20 to 30% too narrow, by our tests."], "caution": "Some of these results are doubtful; see the notes after them.", "values": {"host_band_gap_eV": 2.3, "stable_charges": null, "transition_levels": [{"charges": "+1/0", "above_valence_band_eV": null, "below_conduction_band_eV": null}, {"charges": "0/-1", "above_valence_band_eV": null, "below_conduction_band_eV": null}], "formation_energy_with_fermi_level_at_valence_band_top_eV": {"+1": 0.57, "0": null, "-1": 3.85}, "formation_energy_with_fermi_level_in_mid_gap_eV": null, "growth_for_these_energies": {"favours_the_defect": "most", "chemical_potentials_from_elements_at_0_K_eV": {"H": -0.71}, "in_equilibrium_with": ["H₂ gas at 1000 K and 1 bar"]}, "unpaired_electrons": {"+1": 0, "0": 1, "-1": 0}}, "structure": {"cell": {"a": 4.773, "b": 4.678, "c": 5.012, "beta": 104.31}, "sites": [["Mg", "4i", 0.3083, 0, 0.6984], ["C", "2a", 0, 0, 0], ["C", "4i", 0.1957, 0, 0.2386]], "relaxed_in": "r²SCAN", "starting_structure": "a calculated one from the Materials Cloud three-dimensional crystals database, as copied in the data set Massive Atomic Diversity"}, "ground_state": {"method": "r²SCAN", "program": "our DFT code", "energy_above_hull_meV_per_atom": 112, "magnetic_order": "none"}, "notes_on_the_results": {"notes": ["Aligned by the mean electrostatic potential, HSE06's valence-band top lies 0.40 eV below r²SCAN's, and its conduction-band bottom 0.03 eV above r²SCAN's, whose gap is 1.87 eV with the supercell's settings. Unless it is said below, a deep level stays put while those edges move, so its depth changes by that edge's shift.", "The charges' crossing (+1/−1) lies 1.64 eV above the valence-band top.", "At a charge of +1, it has 1 C at 1.12 Å. At a charge of −1, it has 4 Mg at 1.78 to 1.98 Å. At a charge of 0 the defect has the localised electron. It is shared by two C that were already bonded, and hold 26% of its orbital each. Their bond lengthens from 1.28 to 1.33 Å. Farther out, one H at 2.00 Å moves most, by 0.83 Å.", "The following capture's numbers are only for information, and aren't settled, since the energy of one of its two charges isn't. At a charge of 0 the defect can capture a hole from the valence-band top, which frees 1.49 eV. The atoms then move, by 2.4 amu^½ Å in mass-weighted distance, and give 1.10 eV to phonons, so the emission peaks at 0.39 eV. Of that relaxation, 0.17 eV is the correction for the cell's size, mostly for the ions' polarisation beyond it. The motion and its forces are only those within the cell. By the forces that set off that motion, the phonons' mean energy is 86 meV, and so the Huang–Rhys factor is 13. That makes the band 0.72 eV wide at half its height in the cold, and 0.75 eV at 300 K. The two states' parabolas cross 0.03 eV up, which is the classical barrier to capture without light. Any error in HSE06's gap passes into these energies.", "At a charge of 0 the electron is loosely trapped. In our tests such ones came out up to 1.1 eV deeper than in HSE06, so that charge's energy and levels aren't settled. That charge may be the lowest in mid-gap, so the energy there isn't settled.", "These numbers aren't settled, and are only for information. The charges that came out stable are +1, 0 and −1. With the Fermi level at the valence-band top, the formation energy came out at 2.06 eV at a charge of 0. A localised carrier's energy is from an orbital of the distorted cell without it, and moves with its band edge from r²SCAN to HSE06. Counted from the valence-band top, the runs put the level (+1/0) at 1.49 eV and the level (0/−1) at 1.79 eV. In mid-gap the formation energy came out at 1.72 eV.", "The remaining notes are on the crystal's structure and ground state.", "Another structure of this formula, one from the Materials Project in space group Pnnm, lies 53 meV per atom below the crystal."]}, "run_times": {"this_property": ["Our DFT code, r²SCAN single point (5 atoms, 192 k-points): 5 s on 4 vCPUs (AMD EPYC).", "Our DFT code, HSE06 single point with band energies (5 atoms, 192 k-points, bands at 5 k-points): 20 s on 16 vCPUs (AMD EPYC).", "Our DFT code, r²SCAN single point with band energies (5 atoms, 405 k-points, bands at 4 k-points): 7 s on 4 vCPUs (AMD EPYC).", "Our DFT code, r²SCAN DFPT Γ-point phonons, permittivity and Born charges with their ground state (5 atoms, 288 k-points, further k-points of its own for the field's response): 14 s on 16 vCPUs (AMD EPYC).", "pydefect, finite-size charge corrections, 21 runs: 2 to 5 s each on 4 vCPUs (AMD EPYC), summing to 65 s.", "Its runs, timed or not, include those on the perfect crystal, and any on an element, but not those behind its hull of competing phases."]}}